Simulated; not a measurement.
{"formula": "Cs2PdH4F10", "space_group": "P2_1/c", "property": "spin–orbit splittings at the band edges", "method": {"name": "r²SCAN with spin–orbit coupling", "program": "dft", "known_error": "In our tests on 11 semiconductors with no atom heavier than tellurium, r²SCAN's split-off energies were typically 5% under the measured ones (in Carrier and Wei, arXiv:cond-mat/0403409), while its gaps are usually too narrow, and its spin splittings have had only one test against measurement (Sakano et al., arXiv:1205.3005)."}, "notes": ["The bands, and so the gap, were made self-consistent with spin–orbit coupling, with no atom moved.", "The crystal has an inversion, which with time reversal keeps every level twofold, so no band's spins are split.", "Coordinates of k are in the reciprocal axes of the conventional cell.", "The remaining notes are on the crystal's structure and ground state.", "In our tests on compounds of Rh, Ir, Pd, Pt or Au with oxygen or a halogen, the gap in r²SCAN was typically 30 to 50% narrower than HSE06's, which may itself be too wide."], "caution": "Some of these results are doubtful; see the notes after them.", "values": {"r²SCAN_gap_without_the_coupling_eV": 2.63, "r²SCAN_gap_with_the_coupling_eV": 2.57, "valence_top_at": "Γ", "conduction_bottom_at": "zone-boundary point k = (0.5, 0, 0)", "valence_spin_splitting_meV": 0, "valence_spin_splitting_coefficient_α_eV_Å": 0, "conduction_spin_splitting_meV": 0, "conduction_spin_splitting_coefficient_α_eV_Å": 0}, "structure": {"cell": {"a": 7.813, "b": 6.959, "c": 10.296, "beta": 115.42}, "sites": [["Cs", "4e", 0.3645, 0.2177, 0.834], ["Pd", "2a", 0, 0, 0], ["H", "4e", 0.1822, 0.6036, 0.0046], ["H", "4e", 0.2254, 0.6996, 0.7686], ["F", "4e", 0.0131, 0.7379, 0.9468], ["F", "4e", 0.0455, 0.5809, 0.6907], ["F", "4e", 0.2679, 0.0239, 0.0642], ["F", "4e", 0.2866, 0.5155, 0.037], ["F", "4e", 0.3428, 0.7327, 0.3172]], "relaxed_in": "r²SCAN", "starting_structure": "a guess, made by putting other elements into another crystal's structure, and relaxing or resizing it with learned potentials"}, "ground_state": {"method": "r²SCAN", "program": "dft", "energy_above_hull_meV_per_atom": 0, "magnetic_order": "none"}, "notes_on_the_results": {"notes": ["Without the coupling, the valence edge at Γ has three levels within 42 meV. With it, the second pair of levels there lies 49 meV lower than the first, and the third 155 meV lower. The closest fit to one threefold level has a split-off energy of 127 meV. That doesn't count as a value, since without the coupling another level lies only 82 meV beyond them, and may be among those pairs.", "Without the coupling, the conduction edge isn't a threefold level that lies clear of the other bands, so it gets no split-off energy."]}, "run_times": {"this_property": ["r²SCAN+SOC single point with band energies (34 atoms, 24 k-points, with a search for the band edges over many further k-points): 41 s on 16 vCPUs (Intel Xeon)."]}}